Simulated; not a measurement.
{"step": "CH3C(C)C(CH2)CH3* → CH3C(C)C(CH)CH3* + H*", "face": "CsCl-type RuSi(110)", "about": "Part of a network of reactions for the thermal atomic layer deposition of RuSi on itself. The slab was cut from the crystal at rev-vdW-DF2's lattice (a = 2.931 Å), and is 6.3 Å thick, with its lowest 50% of atoms held and Ru and Si outermost. In rev-vdW-DF2 it had the lowest surface energy of 8 endings of 5 low-index faces that aren't polar, each in its smallest cell, at chemical potentials midway between those of the film's equilibria with its two neighbouring solids. In rev-vdW-DF2's tests of this slab with Cl, CO and an adatom, a finer k-mesh than the energies' moved an energy of adsorption by up to 0.03 eV (1.5%), a wider cell (where the site was the same) by 0.02 eV (1.1%), and more held layers by 0.04 eV (2.2%), where the percentages are of those energies' mean size. The film is taken to be this form of the crystal, though it may grow in another, or be amorphous.", "method": "Plane-wave PAW DFT in our DFT code. rev-vdW-DF2 made the structures and vibrations, from starts that learned potentials proposed, and r²SCAN+rVV10, optB88-vdW and RPBE are single points on those structures. optB88-vdW is close kin to rev-vdW-DF2, so their agreement shows little, and RPBE has no dispersion, so it binds large fragments too weakly. A star marks what is adsorbed. Each fragment is alone in its cell on a clean face, where a film that grows is crowded and rough. Energies are electronic, with no zero-point energy unless they say so. The slab is Ru32Si32, with its lowest 32 atoms held, in a cell of 0.97 nm² by 25 Å, with a dipole correction. Its k-mesh is 2×2 shifted for structures and 3×3 for energies, which are extrapolated from a Gaussian smearing of 0.2 eV. Each energy had a search for lower electronic states. rev-vdW-DF2's also tested for a magnet, and the other methods have spin only where it found one. Wavenumbers are with the slab held still, so by the reduced mass the stretch of a bond to one of its atoms is too low, by up to about half where that atom is much the lighter. Reactants and products are each at their lowest found, and apart, from runs that aren't among those timed here. Atoms count as bonded within 1.22 times the sum of their covalent radii plus 0.1 Å, and hollows of different stacking aren't told apart.", "search": "The learned potential PET-MAD began 18 scans and 40 guesses with the bonds half made, and refined the lowest, which it also tried at 24 other places. Another learned potential climbed from 32 copies of the lowest tops. DFT tried 4 of the lowest paths, and a lower one may exist. Moves between sites and conformers are taken to be faster than the step. One calculator jumped between all these structures, which is the likely cause of any warning on its trajectory's energy.", "known_errors": ["Against 15 barriers of small molecules on Ru, Rh, Ir and NiAl, derived from measurements (three are those of functionals that match molecular beams, one of them RPBE), the mean absolute error was 0.41 eV (46% of the mean size) in rev-vdW-DF2, 0.50 (55%) in r²SCAN+rVV10, 0.35 (39%) in optB88-vdW and 0.16 (18%) in RPBE. On average rev-vdW-DF2 put the 7 from the gas 0.56 eV (77%) too low, the 5 splittings on the surface 0.29 eV (31%) too low and the 3 recombinations 0.28 eV (22%) too high. In rev-vdW-DF2, 29 differences between them of over 0.2 eV (0.87 on average) were 58% off, and 86% had the right sign. So rev-vdW-DF2 missed our pass mark (0.2 eV and 25%, with differences under 50% off and 85% right in sign). RPBE met it. Trends between faces are barely tested. No measured case had a halogen, a precursor or a large ligand, or was on Mo or a silicide.", "A random 162 steps were searched again on PET-MAD alone, about three times as hard and from another seed. In rev-vdW-DF2 its top was over 0.1 eV lower (about 14% of a typical barrier) in 24, and that much higher in 11. Only 10 of the lower ones were converged saddles that lead to the products, and those were at most 0.5 eV lower.", "As a test of the program alone, VASP made r²SCAN+rVV10 single points on the same structures for 1099 steps of smaller fragments without spin. Its barriers differed from our DFT code's by a mean 0.004 eV (0.6% of their mean size), and by at most 0.03."], "outcome": "The top is a saddle that was converged on DFT's forces, with a negative curvature along its mode. DFT relaxations from its two sides gave the structures before and after it. Those could stop at 0.05 eV/Å, so either may be a shelf and no true minimum.", "top_above_the_reactants_eV": {"rev-vdW-DF2": 0.7, "r²SCAN+rVV10": 0.72, "optB88-vdW": 0.86, "RPBE": 0.74, "range": "0.16 eV, 21% of their mean size (0.16 eV without RPBE)"}, "reaction_energy_eV": {"rev-vdW-DF2": 0.3, "r²SCAN+rVV10": 0.19, "optB88-vdW": 0.49, "RPBE": 0.53, "range": "0.34 eV, 90% of their mean size (0.30 eV without RPBE)", "signs": "agree"}, "rates": {"about": "By transition-state theory, at kT/h over the highest in free energy of the top and the two sides, with no tunnelling, diffusion or count of equivalent paths. Where two fragments meet, a constant is per site, and is to be multiplied by both coverages. The adsorbate's atoms vibrate harmonically on a rigid slab, with imaginary modes and those under 50 cm⁻¹ raised to that, which understates the entropy of what is loosely bound.", "°C": [200, 300, 400], "forward": {"rev-vdW-DF2_zero_point_change_to_the_top_eV": -0.14, "rev-vdW-DF2_prefactor_over_the_top_at_300_°C_per_s": "1.7e+13", "log10_rate_constant_per_s": {"rev-vdW-DF2": [7.1, 8.2, 9.0], "r²SCAN+rVV10": [7.0, 8.1, 8.9], "optB88-vdW": [5.4, 6.8, 7.9], "RPBE": [6.7, 7.9, 8.8], "range": [1.7, 1.4, 1.1], "range_without_RPBE": [1.7, 1.4, 1.1]}}, "backward": {"rev-vdW-DF2_zero_point_change_to_the_top_eV": 0.02, "rev-vdW-DF2_prefactor_over_the_top_at_300_°C_per_s": "1.3e+13", "log10_rate_constant_per_s": {"rev-vdW-DF2": [8.6, 9.4, 10.0], "r²SCAN+rVV10": [7.3, 8.3, 9.0], "optB88-vdW": [8.9, 9.7, 10.2], "RPBE": [10.6, 11.0, 11.4], "range": [3.3, 2.7, 2.4], "range_without_RPBE": [1.6, 1.4, 1.2]}}}, "in_rev-vdW-DF2": {"apart": {"CH3C(C)C(CH2)CH3*": "C to 2 Ru and 1 Si; C to 1 Ru (×2); C to 1 Si", "CH3C(C)C(CH)CH3*": "C to 2 Ru and 1 Si (×2); C to 1 Ru (×2)", "H*": "H to 1 Ru"}, "along_the_path": {"before": {"eV_against_the_top_on_the_structures_mesh": -0.59, "parting_C8–H9_Å": 1.1, "bonded": "C to 2 Ru and 1 Si; C to 1 Ru (×2)"}, "top": {"eV_against_the_top_on_the_structures_mesh": 0.0, "parting_C8–H9_Å": 1.65, "bonded": "C to 2 Ru and 1 Si; C to 1 Ru; C to 1 Ru and 1 Si; H to 1 Ru"}, "after": {"eV_against_the_top_on_the_structures_mesh": -0.19, "parting_C8–H9_Å": 2.47, "bonded": "C to 2 Ru and 1 Si; C to 1 Ru; C to 1 Ru and 1 Si; H to 1 Ru"}}, "at_the_top": {"bonds_to_the_slab_Å": {"C1–Si(s)": [1.8], "C1–Ru(s)": [2.05, 2.15], "C2–Ru(s)": [2.43], "C8–Si(s)": [2.02], "C8–Ru(s)": [2.22], "H9–Ru(s)": [1.64]}, "own_bonds_Å": {"C1–C2": 1.42, "C2–C3": 1.51, "C2–C7": 1.43, "C7–C8": 1.42, "C7–C11": 1.49}, "bader_charge_e": -1.5, "bader_charges_e": {"C1": -1.05, "C2": -0.05, "C3": 0.03, "C7": -0.0, "C8": -0.59, "C11": 0.02}, "work_function_eV": {"clean": 5.14, "with_it": 4.11}, "d_band_centre_of_the_bonded_atoms_when_clean_eV": -1.33, "largest_move_of_a_slab_atom_Å": 0.33, "wavenumbers_cm-1": "752i 74 103 116 137 208 244 283 297 308 350 474 537 563 625 660 710 792 830 966 985 999 1014 1089 1151 1303 1342 1357 1366 1368 1415 1427 1440 1441 1892 2914 2920 2971 2984 3018 3033 3042", "structure_Å": "C1 0.00 0.00 1.09; C2 0.89 0.25 2.17; C3 0.81 1.47 3.05; H4 1.80 1.90 3.26; H5 0.19 2.25 2.59; H6 0.35 1.20 4.02; C7 1.63 -0.89 2.59; C8 1.45 -2.08 1.84; H9 -0.18 -2.26 1.69; H10 1.68 -3.04 2.32; C11 2.57 -0.86 3.75; H12 2.97 -1.85 3.97; H13 3.41 -0.18 3.53; H14 2.07 -0.46 4.66; Si(s) -1.21 0.84 0.04; Ru(s) 1.69 0.58 -0.10; Ru(s) 0.06 -1.81 0.13; Si(s) 2.57 -1.84 0.18"}}, "run_times": ["a search for a fragment's poses with the learned potential PET-MAD (78 atoms): 353 s on 16 vCPUs (AMD EPYC).", "a search for a step's saddles with the learned potential PET-MAD (78 atoms): 497 s on 16 vCPUs (AMD EPYC).", "rev-vdW-DF2 search for a saddle and its ends in our DFT code, with the learned potential PET-MAD choosing the steps, 2 runs (78 atoms): 564 to 693 s each on 16 vCPUs (AMD EPYC, Intel Xeon).", "rev-vdW-DF2 relaxation of a slab in our DFT code (64 atoms): 22 s on 16 vCPUs (AMD EPYC).", "rev-vdW-DF2 single point on a slab in our DFT code, with a search for lower electronic states, 3 runs (64 to 78 atoms): 13 to 171 s each on 16 vCPUs (AMD EPYC).", "r²SCAN+rVV10 single point on a slab in our DFT code, with a search for lower electronic states, 2 runs (64 to 78 atoms): 79 to 106 s each on 16 vCPUs (AMD EPYC).", "optB88-vdW single point on a slab in our DFT code, with a search for lower electronic states, 2 runs (64 to 78 atoms): 22 to 88 s each on 16 vCPUs (AMD EPYC, Intel Xeon).", "RPBE single point on a slab in our DFT code, with a search for lower electronic states, 2 runs (64 to 78 atoms): 19 to 57 s each on 16 vCPUs (AMD EPYC, Intel Xeon).", "searches for saddles and their ends with a learned potential, and not DFT (78 atoms): 7 s on one shared H100.", "rev-vdW-DF2 force constants of an adsorbate by finite differences in our DFT code, 3 runs (78 atoms): 258 to 308 s each on 16 vCPUs (AMD EPYC)."]}